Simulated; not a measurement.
{"material": "La₄Rh₃ on InGaAs₂(001)", "family": "metallic compounds on III–V and II–VI semiconductors", "design": {"semiconductor": "InGaAs2", "face": "(001)", "contact": "La4Rh3"}, "name": "La₄Rh₃ on InGaAs₂(001)", "semiconductor": "InGaAs2", "semiconductor_face": "(001)", "contact": "La4Rh3", "contact_structure": "relaxed from COD 1541074", "contact_space_group": "I-43d", "spin": "none, so any magnetic order is left out", "terminating_element": null, "segregated_element": null, "method": "Periodic cells of alternating semiconductor and contact, each with two interfaces and its own orientation of the contact, which takes the strain. The learned potential PET-MAD chose each cell's endings and arrangement. Our DFT code then relaxed all but the semiconductor's middle in r²SCAN (PAW, 480 eV). A barrier joins r²SCAN's Fermi level to the bulk's HSE06 band edges through the electrostatic potential in that middle, with spin–orbit coupling in the valence edge. It and the interface energy are means of the cell's two interfaces. The interface energy is against the bulk semiconductor and the strained contact, whose strain energy is the learned potential's, at the chemical potentials given, and against the pure element for any added atoms. A relaxation has settled once its forces are under 0.12 eV/Å and the next step promises under 0.03 eV, or once they are under 0.35 eV/Å and two steps have gained under 0.03 eV.", "check_against_measurements": {"summary": "This method failed its comparison with measurements on such contacts. Against 47 published barriers of cleanly laid contacts on III–V crystals, nearly all pure metals and two on an antimony-covered face, it was 0.30 eV off (root mean square), and 0.19 eV too low on average. The difference between two contacts on one crystal was 0.22 eV off, which is worse than the 0.17 eV of predicting none, though the difference between two semiconductors under one metal did beat that. These compounds, the ordered alloys and interface energies are unchecked. So these values are this method's, and aren't known to be a real contact's.", "properties": {}}, "notes": ["arsenic's chemical potential is against its layers as r²SCAN relaxed them, which lie much further apart than in grey arsenic", "every interface is clean and at 0 K; the search lets the outer 3 to 4 Å of each crystal mix, which for a reactive metal can take up most or all of the contact, as that may be only 11 Å thick", "the search is short and can miss the lowest arrangement, and the barriers have no image lowering or band bending", "the k-mesh is shifted to leave out the zone's centre, so states at a band's very edge aren't sampled; a negative barrier means that the Fermi level lies in the band, and its size is rough", "VASP supplied the band edges' small steps from the k-mesh to the true extrema, and the spin–orbit shift", "InGaAs₂ is an ordered crystal, which stands for the alloy with equal parts"], "caution": "Some of these results are doubtful; see the notes after them.", "electron_barrier_eV": -0.48, "hole_barrier_eV": 1.0, "hse06_band_gap_eV": 0.52, "interface_energy_J_per_m2": -1.49, "values_are": "means over the cells", "cells_without_a_result": 0, "barrier_standard_error_eV": 0.1, "barrier_standard_error_is": "from the difference between a cell's two interfaces", "chemical_potentials_against_the_elements_eV": {"In": -0.53, "Ga": -0.53, "As": -0.26, "La": -0.65, "Rh": -0.87}, "cells": [{"contact_face": "(100)", "contact_strains_percent": [3.3, 3.3], "area_angstrom2": 86.3, "formula": "As51Ga25In20La25Rh17", "electron_barrier_eV": -0.35, "hole_barrier_eV": 0.87, "interface_energy_J_per_m2": -1.56, "k_mesh": [4, 4, 1], "largest_force_eV_per_angstrom": 0.081, "relaxation_settled": true, "thickest_mixed_layer_angstrom": 6.2, "contact_atoms": 42, "contact_atoms_over_3.6_angstrom_from_the_semiconductors": 8, "structure_from_the_learned_potential": {"lattice_angstrom": [[4.154, 8.308, 0.0], [-8.308, 4.154, 0.0], [-0.691, 4.642, 40.489]], "species": ["Rh", "La", "La", "Rh", "As", "La", "As", "As", "Rh", "La", "La", "La", "Ga", "As", "As", "As", "Rh", "La", "Ga", "La", "Ga", "Ga", "Ga", "La", "Rh", "As", "As", "As", "As", "As", "In", "In", "In", "In", "In", "As", "As", "As", "As", "As", "Ga", "Ga", "Ga", "Ga", "Ga", "As", "As", "As", "As", "As", "In", "In", "In", "In", "In", "As", "As", "As", "As", "As", "Ga", "Ga", "Ga", "Ga", "Ga", "As", "As", "As", "As", "As", "In", "In", "In", "In", "In", "As", "As", "As", "As", "As", "Ga", "Ga", "Ga", "Ga", "Ga", "As", "As", "As", "As", "As", "In", "In", "In", "In", "In", "As", "As", "As", "As", "As", "Ga", "Ga", "Ga", "Ga", "Ga", "La", "As", "La", "La", "As", "As", "La", "Rh", "La", "As", "Rh", "As", "La", "Rh", "Rh", "La", "La", "Rh", "La", "La", "Rh", "Rh", "Rh", "La", "La", "Rh", "La", "La", "Rh", "Rh", "La", "La", "Rh"], "cartesian_positions_angstrom": [[-1.941, 3.868, -17.509], [-3.624, 11.069, -18.173], [-0.944, 8.425, -17.774], [-2.622, 6.438, -17.773], [-4.35, 8.249, -17.418], [-5.49, 5.547, -16.94], [-3.978, 2.778, -16.477], [0.169, 2.826, -16.406], [-2.309, 11.198, -15.967], [-1.608, 4.989, -15.082], [2.249, 9.036, -15.808], [-3.221, 8.555, -14.718], [-6.175, 7.645, -14.134], [-0.22, 7.769, -14.196], [-4.168, 11.354, -14.218], [-4.341, 5.903, -14.144], [-0.106, 2.594, -13.901], [-5.251, 3.171, -13.53], [-2.277, 2.474, -12.886], [1.852, 6.198, -12.688], [0.068, 0.647, -12.288], [-0.01, 8.917, -11.817], [0.11, 3.598, -11.738], [-4.119, 6.197, -11.248], [-3.91, 3.058, -11.25], [-2.13, 8.353, -10.675], [-6.313, 4.189, -10.622], [2.212, 8.309, -10.629], [-6.178, 8.256, -10.455], [-1.891, 4.268, -10.488], [-2.074, 10.383, -9.008], [-2.182, 2.1, -8.957], [2.178, 6.249, -8.892], [-6.382, 6.152, -8.764], [-1.895, 6.41, -8.818], [-4.207, 2.07, -7.321], [-4.128, 6.224, -7.361], [-4.086, 10.387, -7.3], [-0.139, 2.071, -7.267], [0.118, 6.249, -7.26], [-4.154, 4.154, -5.92], [-4.154, 8.308, -5.92], [0.0, 0.0, -5.92], [0.0, 4.154, -5.92], [0.0, 8.308, -5.92], [-6.231, 4.154, -4.557], [2.077, 4.154, -4.557], [2.077, 8.308, -4.557], [-2.077, 4.154, -4.557], [-2.077, 8.308, -4.557], [-2.077, 10.385, -2.96], [-6.231, 6.231, -2.96], [2.077, 6.231, -2.96], [-2.077, 2.077, -2.96], [-2.077, 6.231, -2.96], [-4.154, 2.077, -1.363], [-4.154, 6.231, -1.363], [-4.154, 10.385, -1.363], [0.0, 2.077, -1.363], [0.0, 6.231, -1.363], [-4.154, 4.154, 0.0], [-4.154, 8.308, 0.0], [0.0, 0.0, 0.0], [0.0, 4.154, 0.0], [0.0, 8.308, 0.0], [-6.231, 4.154, 1.363], [2.077, 4.154, 1.363], [2.077, 8.308, 1.363], [-2.077, 4.154, 1.363], [-2.077, 8.308, 1.363], [-2.077, 10.385, 2.96], [-6.231, 6.231, 2.96], [2.077, 6.231, 2.96], [-2.077, 2.077, 2.96], [-2.077, 6.231, 2.96], [-4.154, 2.077, 4.557], [-4.154, 6.231, 4.557], [-4.154, 10.385, 4.557], [0.0, 2.077, 4.557], [0.0, 6.231, 4.557], [-4.154, 4.154, 5.92], [-4.154, 8.308, 5.92], [0.0, 0.0, 5.92], [0.0, 4.154, 5.92], [0.0, 8.308, 5.92], [-6.223, 4.029, 7.32], [2.074, 4.205, 7.26], [2.072, 8.384, 7.327], [-2.089, 4.145, 7.354], [-2.067, 8.301, 7.287], [-6.356, 6.215, 8.683], [-2.195, 6.262, 8.885], [2.165, 6.282, 8.854], [-1.974, 10.26, 8.999], [-2.152, 2.109, 9.011], [-4.438, 6.221, 10.483], [0.034, 6.346, 10.489], [0.046, 2.077, 10.468], [-4.11, 10.168, 10.56], [-4.128, 2.085, 10.835], [-7.73, 4.02, 11.564], [-5.274, 8.268, 11.861], [0.305, 4.251, 11.837], [-5.052, 4.197, 12.093], [0.568, 8.228, 12.088], [-2.408, 6.182, 12.542], [3.003, 8.235, 13.416], [-7.227, 6.175, 13.711], [-2.774, 10.424, 14.217], [-4.528, 7.649, 14.255], [-0.791, 8.022, 14.253], [-3.012, 2.356, 14.14], [-4.603, 4.931, 14.4], [1.384, 5.817, 14.421], [-6.308, 4.591, 16.262], [-4.61, 9.352, 16.08], [-0.294, 3.943, 15.995], [-2.798, 5.669, 16.282], [0.357, 8.599, 16.316], [-2.041, 2.429, 16.822], [3.258, 8.271, 16.617], [-6.127, 7.408, 17.594], [-4.633, 2.903, 16.521], [-2.383, 9.25, 17.922], [0.41, 6.856, 18.236], [-5.211, 10.123, 18.608], [0.371, 9.802, 18.838], [-2.981, 6.343, 18.79], [-4.87, 4.114, 19.167], [-1.391, 3.344, 19.194], [-6.934, 6.197, 20.154], [-4.669, 8.042, 20.854], [3.935, 7.853, 20.274], [1.095, 5.139, 20.418], [-1.799, 9.917, 20.705], [-1.376, 6.645, 21.215], [0.449, 9.794, 22.071], [-2.881, 4.262, 21.708]]}, "structure_relaxed_in_r2scan": {"lattice_angstrom": [[4.154, 8.308, 0.0], [-8.308, 4.154, 0.0], [-0.651, 4.72, 40.68]], "species": ["Rh", "La", "La", "Rh", "As", "La", "As", "As", "Rh", "La", "La", "La", "Ga", "As", "As", "As", "Rh", "La", "Ga", "La", "Ga", "Ga", "Ga", "La", "Rh", "As", "As", "As", "As", "As", "In", "In", "In", "In", "In", "As", "As", "As", "As", "As", "Ga", "Ga", "Ga", "Ga", "Ga", "As", "As", "As", "As", "As", "In", "In", "In", "In", "In", "As", "As", "As", "As", "As", "Ga", "Ga", "Ga", "Ga", "Ga", "As", "As", "As", "As", "As", "In", "In", "In", "In", "In", "As", "As", "As", "As", "As", "Ga", "Ga", "Ga", "Ga", "Ga", "As", "As", "As", "As", "As", "In", "In", "In", "In", "In", "As", "As", "As", "As", "As", "Ga", "Ga", "Ga", "Ga", "Ga", "La", "As", "La", "La", "As", "As", "La", "Rh", "La", "As", "Rh", "As", "La", "Rh", "Rh", "La", "La", "Rh", "La", "La", "Rh", "Rh", "Rh", "La", "La", "Rh", "La", "La", "Rh", "Rh", "La", "La", "Rh"], "cartesian_positions_angstrom": [[-1.941, 3.901, -17.585], [-3.679, 11.187, -18.232], [-1.019, 8.502, -17.985], [-2.645, 6.463, -17.769], [-4.342, 8.326, -17.446], [-5.455, 5.566, -16.998], [-4.029, 2.738, -16.62], [0.207, 2.819, -16.52], [-2.337, 11.281, -16.058], [-1.532, 5.037, -15.182], [2.225, 9.104, -15.894], [-3.203, 8.572, -14.792], [-6.189, 7.633, -14.206], [-0.201, 7.855, -14.138], [-4.145, 11.377, -14.276], [-4.273, 5.903, -14.19], [-0.158, 2.648, -13.948], [-5.209, 3.154, -13.623], [-2.224, 2.39, -12.827], [1.91, 6.23, -12.724], [0.186, 0.739, -12.369], [-0.041, 8.9, -11.728], [0.003, 3.919, -11.891], [-4.116, 6.233, -11.289], [-3.978, 3.05, -11.346], [-2.128, 8.32, -10.55], [-6.258, 4.154, -10.594], [2.25, 8.318, -10.631], [-6.223, 8.254, -10.476], [-1.973, 4.21, -10.423], [-2.112, 10.38, -8.96], [-2.158, 2.06, -8.926], [2.167, 6.223, -8.935], [-6.384, 6.165, -8.806], [-1.923, 6.346, -8.775], [-4.208, 2.066, -7.296], [-4.16, 6.227, -7.322], [-4.128, 10.387, -7.273], [-0.111, 2.066, -7.247], [0.126, 6.244, -7.25], [-4.154, 4.154, -5.92], [-4.154, 8.308, -5.92], [0.0, 0.0, -5.92], [0.0, 4.154, -5.92], [0.0, 8.308, -5.92], [-6.231, 4.154, -4.557], [2.077, 4.154, -4.557], [2.077, 8.308, -4.557], [-2.077, 4.154, -4.557], [-2.077, 8.308, -4.557], [-2.077, 10.385, -2.96], [-6.231, 6.231, -2.96], [2.077, 6.231, -2.96], [-2.077, 2.077, -2.96], [-2.077, 6.231, -2.96], [-4.154, 2.077, -1.363], [-4.154, 6.231, -1.363], [-4.154, 10.385, -1.363], [0.0, 2.077, -1.363], [0.0, 6.231, -1.363], [-4.154, 4.154, 0.0], [-4.154, 8.308, 0.0], [0.0, 0.0, 0.0], [0.0, 4.154, 0.0], [0.0, 8.308, 0.0], [-6.231, 4.154, 1.363], [2.077, 4.154, 1.363], [2.077, 8.308, 1.363], [-2.077, 4.154, 1.363], [-2.077, 8.308, 1.363], [-2.077, 10.385, 2.96], [-6.231, 6.231, 2.96], [2.077, 6.231, 2.96], [-2.077, 2.077, 2.96], [-2.077, 6.231, 2.96], [-4.154, 2.077, 4.557], [-4.154, 6.231, 4.557], [-4.154, 10.385, 4.557], [0.0, 2.077, 4.557], [0.0, 6.231, 4.557], [-4.154, 4.154, 5.92], [-4.154, 8.308, 5.92], [0.0, 0.0, 5.92], [0.0, 4.154, 5.92], [0.0, 8.308, 5.92], [-6.242, 4.065, 7.282], [2.058, 4.193, 7.259], [2.054, 8.386, 7.297], [-2.107, 4.129, 7.31], [-2.091, 8.273, 7.255], [-6.418, 6.214, 8.738], [-2.242, 6.226, 8.871], [1.991, 6.296, 8.845], [-2.128, 10.268, 8.923], [-2.235, 2.111, 9.005], [-4.432, 6.252, 10.468], [-0.12, 6.214, 10.484], [-0.046, 2.043, 10.491], [-4.269, 10.278, 10.477], [-4.297, 2.002, 10.658], [-7.697, 4.024, 11.599], [-5.211, 8.335, 11.774], [0.309, 4.149, 11.853], [-5.024, 4.082, 11.881], [0.658, 8.162, 11.935], [-2.448, 6.078, 12.679], [3.568, 8.198, 13.802], [-6.792, 6.16, 13.762], [-2.435, 10.428, 14.508], [-4.354, 7.931, 14.213], [-0.696, 7.901, 14.292], [-2.732, 2.124, 14.024], [-4.376, 4.304, 14.23], [1.577, 5.897, 14.248], [-5.879, 4.813, 16.317], [-4.432, 9.401, 16.258], [-0.185, 4.053, 16.009], [-2.82, 5.704, 16.315], [0.435, 8.581, 16.372], [-1.906, 2.381, 16.746], [3.6, 8.387, 16.763], [-6.107, 7.476, 17.705], [-4.525, 2.854, 16.718], [-2.221, 9.267, 18.104], [0.514, 6.785, 18.047], [-5.141, 10.125, 18.708], [0.567, 9.845, 18.935], [-2.715, 6.244, 18.939], [-4.875, 4.172, 19.236], [-1.395, 3.318, 19.186], [-6.993, 6.339, 20.186], [-4.556, 8.073, 20.976], [3.804, 7.868, 20.439], [1.298, 5.281, 20.644], [-1.781, 10.14, 20.868], [-1.112, 6.859, 21.222], [0.506, 9.977, 22.196], [-2.795, 4.479, 21.741]]}}, {"contact_face": "(211)", "contact_strains_percent": [6.7, -2.0], "area_angstrom2": 103.5, "formula": "As62Ga30In24La29Rh17", "electron_barrier_eV": -0.47, "hole_barrier_eV": 0.99, "interface_energy_J_per_m2": -1.57, "rough_electron_barriers_at_the_semiconductors_upper_and_lower_faces_from_the_field_in_its_middle_eV": [-0.81, -0.13], "k_mesh": [4, 2, 1], "largest_force_eV_per_angstrom": 0.094, "relaxation_settled": true, "thickest_mixed_layer_angstrom": 7.1, "contact_atoms": 46, "contact_atoms_over_3.6_angstrom_from_the_semiconductors": 8, "structure_from_the_learned_potential": {"lattice_angstrom": [[0.0, 8.308, 0.0], [-12.462, 0.0, 0.0], [4.045, 1.345, 39.281]], "species": ["Rh", "Rh", "La", "As", "Rh", "Rh", "As", "La", "As", "As", "As", "La", "Rh", "As", "La", "La", "La", "As", "Ga", "Ga", "Ga", "Ga", "La", "Ga", "Ga", "As", "As", "As", "As", "As", "As", "In", "In", "In", "In", "In", "In", "As", "As", "As", "As", "As", "As", "Ga", "Ga", "Ga", "Ga", "Ga", "Ga", "As", "As", "As", "As", "As", "As", "In", "In", "In", "In", "In", "In", "As", "As", "As", "As", "As", "As", "Ga", "Ga", "Ga", "Ga", "Ga", "Ga", "As", "As", "As", "As", "As", "As", "In", "In", "In", "In", "In", "In", "As", "As", "As", "As", "As", "As", "Ga", "Ga", "Ga", "Ga", "Ga", "Ga", "As", "As", "As", "As", "As", "As", "In", "In", "In", "In", "In", "In", "As", "As", "As", "As", "As", "As", "Ga", "Ga", "Ga", "Ga", "Ga", "Ga", "La", "La", "La", "La", "As", "La", "La", "As", "As", "As", "As", "As", "La", "Rh", "Rh", "Rh", "La", "Rh", "Rh", "Rh", "La", "La", "La", "La", "La", "La", "As", "Rh", "Rh", "Rh", "Rh", "La", "La", "Rh", "Rh", "La", "La", "La", "La", "La", "La"], "cartesian_positions_angstrom": [[-7.743, 2.408, -16.794], [-0.198, 6.045, -16.371], [-1.864, 0.704, -16.131], [-4.668, 7.356, -16.412], [-1.576, 3.662, -15.828], [-11.486, 3.469, -15.074], [-8.506, 6.894, -15.493], [-6.366, 4.676, -15.288], [-9.029, 3.097, -14.617], [-3.94, 2.923, -15.361], [-12.243, 7.652, -14.448], [-6.591, 0.771, -14.727], [-3.798, 0.329, -14.326], [-0.93, 2.96, -13.449], [-2.26, 5.711, -13.741], [-10.394, 5.652, -13.222], [-10.863, 1.651, -12.632], [-7.5, 6.547, -13.132], [-1.642, 0.57, -13.033], [-5.14, 5.438, -12.393], [-7.454, 2.78, -12.568], [-4.152, 7.689, -11.989], [-4.146, 2.516, -12.162], [-8.043, 0.326, -11.71], [-0.322, 4.575, -11.556], [-10.545, 3.971, -10.614], [-10.198, 7.998, -10.575], [-2.082, 0.089, -10.63], [-6.489, 4.186, -10.625], [-2.468, 4.349, -10.45], [-5.99, 0.153, -10.429], [-10.377, 1.865, -8.952], [-10.35, 5.998, -8.87], [-2.052, 2.188, -8.94], [-2.103, 6.363, -8.844], [-6.252, 6.278, -8.917], [-6.147, 2.248, -8.807], [-8.3, 6.209, -7.283], [-8.307, 2.075, -7.331], [-4.186, 6.256, -7.283], [-4.088, 2.097, -7.256], [0.012, 6.233, -7.316], [-12.434, 2.059, -7.335], [-8.308, 0.0, -5.92], [-8.308, 4.154, -5.92], [-4.154, 0.0, -5.92], [-4.154, 4.154, -5.92], [0.0, 0.0, -5.92], [-12.462, 4.154, -5.92], [-10.385, 0.0, -4.557], [-10.385, 4.154, -4.557], [-6.231, 0.0, -4.557], [-6.231, 4.154, -4.557], [-2.077, 0.0, -4.557], [-2.077, 4.154, -4.557], [-10.385, 6.231, -2.96], [-10.385, 2.077, -2.96], [-6.231, 6.231, -2.96], [-6.231, 2.077, -2.96], [-2.077, 6.231, -2.96], [-2.077, 2.077, -2.96], [-8.308, 6.231, -1.363], [-8.308, 2.077, -1.363], [-4.154, 6.231, -1.363], [-4.154, 2.077, -1.363], [0.0, 6.231, -1.363], [-12.462, 2.077, -1.363], [-8.308, 0.0, 0.0], [-8.308, 4.154, 0.0], [-4.154, 0.0, 0.0], [-4.154, 4.154, 0.0], [0.0, 0.0, 0.0], [-12.462, 4.154, 0.0], [-10.385, 0.0, 1.363], [-10.385, 4.154, 1.363], [-6.231, 0.0, 1.363], [-6.231, 4.154, 1.363], [-2.077, 0.0, 1.363], [-2.077, 4.154, 1.363], [-10.385, 6.231, 2.96], [-10.385, 2.077, 2.96], [-6.231, 6.231, 2.96], [-6.231, 2.077, 2.96], [-2.077, 6.231, 2.96], [-2.077, 2.077, 2.96], [-8.308, 6.231, 4.557], [-8.308, 2.077, 4.557], [-4.154, 6.231, 4.557], [-4.154, 2.077, 4.557], [0.0, 6.231, 4.557], [-12.462, 2.077, 4.557], [-8.308, 0.0, 5.92], [-8.308, 4.154, 5.92], [-4.154, 0.0, 5.92], [-4.154, 4.154, 5.92], [0.0, 0.0, 5.92], [-12.462, 4.154, 5.92], [-10.359, -0.001, 7.325], [-10.362, 4.146, 7.314], [-6.232, 0.004, 7.32], [-6.231, 4.139, 7.309], [-2.102, 0.011, 7.311], [-2.098, 4.15, 7.333], [-10.274, 6.22, 8.883], [-2.178, 6.249, 8.877], [-6.168, 6.218, 8.862], [-6.276, 2.077, 8.902], [-10.287, 2.078, 8.895], [-2.135, 2.068, 8.924], [0.0, 6.329, 10.402], [-8.166, 6.161, 10.62], [-4.26, 2.055, 10.641], [-12.415, 2.015, 10.475], [-8.26, 2.041, 10.702], [-4.216, 6.209, 10.674], [-0.669, 4.201, 11.445], [-7.487, 4.092, 12.027], [-4.882, 4.121, 12.068], [-7.566, 8.251, 12.004], [-5.0, 8.273, 11.932], [-0.072, 8.276, 12.065], [-10.321, 6.181, 12.676], [-2.206, 2.101, 12.871], [-2.182, 6.21, 13.089], [-10.469, 2.041, 13.029], [-8.629, 4.066, 14.354], [-6.29, 1.957, 14.491], [-6.285, 6.132, 14.533], [-8.704, 8.201, 14.293], [-12.337, 4.318, 13.942], [-3.932, 4.06, 14.513], [-3.981, -0.062, 14.271], [0.311, 0.096, 15.903], [-10.078, 6.058, 16.314], [-5.15, 8.107, 16.523], [-6.984, 3.944, 16.28], [-12.453, 2.313, 15.238], [-2.613, 1.632, 16.348], [-0.421, 6.249, 15.314], [-7.874, -0.017, 16.717], [-4.315, 3.932, 17.127], [-3.113, 6.319, 16.958], [-9.451, 1.916, 16.93], [-5.648, 1.748, 18.452], [-6.836, 5.764, 18.213], [-0.479, 4.042, 17.56], [0.073, -0.131, 18.768], [-10.77, 10.645, 19.726], [-9.445, 7.081, 18.74], [-2.424, 2.268, 18.946], [-5.14, 7.437, 19.444], [-6.439, 3.536, 20.442], [-8.296, 8.528, 20.541], [-3.818, 4.674, 19.989], [-1.295, 6.04, 19.752], [-11.071, 4.845, 19.14], [-8.907, 4.524, 20.85], [-3.032, 8.448, 20.862], [-11.474, 6.559, 21.666], [-0.871, 3.194, 21.17], [-6.195, 2.238, 22.892], [-6.038, 6.176, 22.287]]}, "structure_relaxed_in_r2scan": {"lattice_angstrom": [[0.0, 8.308, 0.0], [-12.462, 0.0, 0.0], [4.734, 1.249, 39.452]], "species": ["Rh", "Rh", "La", "As", "Rh", "Rh", "As", "La", "As", "As", "As", "La", "Rh", "As", "La", "La", "La", "As", "Ga", "Ga", "Ga", "Ga", "La", "Ga", "Ga", "As", "As", "As", "As", "As", "As", "In", "In", "In", "In", "In", "In", "As", "As", "As", "As", "As", "As", "Ga", "Ga", "Ga", "Ga", "Ga", "Ga", "As", "As", "As", "As", "As", "As", "In", "In", "In", "In", "In", "In", "As", "As", "As", "As", "As", "As", "Ga", "Ga", "Ga", "Ga", "Ga", "Ga", "As", "As", "As", "As", "As", "As", "In", "In", "In", "In", "In", "In", "As", "As", "As", "As", "As", "As", "Ga", "Ga", "Ga", "Ga", "Ga", "Ga", "As", "As", "As", "As", "As", "As", "In", "In", "In", "In", "In", "In", "As", "As", "As", "As", "As", "As", "Ga", "Ga", "Ga", "Ga", "Ga", "Ga", "La", "La", "La", "La", "As", "La", "La", "As", "As", "As", "As", "As", "La", "Rh", "Rh", "Rh", "La", "Rh", "Rh", "Rh", "La", "La", "La", "La", "La", "La", "As", "Rh", "Rh", "Rh", "Rh", "La", "La", "Rh", "Rh", "La", "La", "La", "La", "La", "La"], "cartesian_positions_angstrom": [[-8.511, 2.672, -16.857], [-0.906, 6.52, -16.591], [-2.774, 0.689, -16.141], [-5.395, 7.6, -16.875], [-1.516, 3.588, -16.193], [-11.87, 3.638, -14.19], [-9.149, 7.221, -15.709], [-6.793, 5.116, -15.425], [-9.322, 3.449, -14.512], [-4.27, 3.361, -15.856], [-12.454, 7.452, -14.314], [-7.034, 1.016, -15.031], [-4.334, -0.539, -13.901], [-1.564, 2.542, -13.797], [-2.323, 5.44, -13.996], [-9.866, 6.046, -12.898], [-11.153, 1.674, -12.507], [-6.857, 6.963, -13.146], [-1.998, 0.166, -13.148], [-5.021, 5.434, -12.354], [-7.54, 2.945, -12.633], [-4.043, 7.553, -11.454], [-4.328, 2.437, -12.419], [-7.879, 0.488, -11.692], [-0.11, 4.527, -11.86], [-10.446, 3.997, -10.549], [-10.048, 8.088, -10.493], [-1.771, 0.022, -10.582], [-6.499, 4.229, -10.63], [-2.29, 4.174, -10.681], [-5.962, 0.254, -10.205], [-10.302, 1.943, -8.877], [-10.375, 6.035, -8.848], [-1.988, 2.153, -9.013], [-2.087, 6.176, -8.994], [-6.262, 6.282, -8.907], [-6.098, 2.392, -8.753], [-8.305, 6.213, -7.256], [-8.247, 2.09, -7.263], [-4.146, 6.231, -7.314], [-4.003, 2.111, -7.252], [-0.033, 6.218, -7.306], [-12.426, 2.057, -7.31], [-8.308, 0.0, -5.92], [-8.308, 4.154, -5.92], [-4.154, 0.0, -5.92], [-4.154, 4.154, -5.92], [0.0, 0.0, -5.92], [-12.462, 4.154, -5.92], [-10.385, 0.0, -4.557], [-10.385, 4.154, -4.557], [-6.231, 0.0, -4.557], [-6.231, 4.154, -4.557], [-2.077, 0.0, -4.557], [-2.077, 4.154, -4.557], [-10.385, 6.231, -2.96], [-10.385, 2.077, -2.96], [-6.231, 6.231, -2.96], [-6.231, 2.077, -2.96], [-2.077, 6.231, -2.96], [-2.077, 2.077, -2.96], [-8.308, 6.231, -1.363], [-8.308, 2.077, -1.363], [-4.154, 6.231, -1.363], [-4.154, 2.077, -1.363], [0.0, 6.231, -1.363], [-12.462, 2.077, -1.363], [-8.308, 0.0, 0.0], [-8.308, 4.154, 0.0], [-4.154, 0.0, 0.0], [-4.154, 4.154, 0.0], [0.0, 0.0, 0.0], [-12.462, 4.154, 0.0], [-10.385, 0.0, 1.363], [-10.385, 4.154, 1.363], [-6.231, 0.0, 1.363], [-6.231, 4.154, 1.363], [-2.077, 0.0, 1.363], [-2.077, 4.154, 1.363], [-10.385, 6.231, 2.96], [-10.385, 2.077, 2.96], [-6.231, 6.231, 2.96], [-6.231, 2.077, 2.96], [-2.077, 6.231, 2.96], [-2.077, 2.077, 2.96], [-8.308, 6.231, 4.557], [-8.308, 2.077, 4.557], [-4.154, 6.231, 4.557], [-4.154, 2.077, 4.557], [0.0, 6.231, 4.557], [-12.462, 2.077, 4.557], [-8.308, 0.0, 5.92], [-8.308, 4.154, 5.92], [-4.154, 0.0, 5.92], [-4.154, 4.154, 5.92], [0.0, 0.0, 5.92], [-12.462, 4.154, 5.92], [-10.362, 0.006, 7.291], [-10.37, 4.143, 7.297], [-6.233, -0.015, 7.288], [-6.234, 4.124, 7.279], [-2.102, 0.006, 7.295], [-2.091, 4.143, 7.318], [-10.269, 6.232, 8.872], [-2.144, 6.242, 8.904], [-6.192, 6.198, 8.849], [-6.272, 2.056, 8.88], [-10.292, 2.071, 8.908], [-2.136, 2.061, 8.939], [0.038, 6.296, 10.395], [-8.178, 6.157, 10.575], [-4.282, 2.009, 10.608], [-12.415, 1.84, 10.454], [-8.244, 2.046, 10.658], [-4.238, 6.165, 10.617], [-0.663, 4.094, 11.263], [-7.481, 4.089, 12.023], [-4.926, 4.074, 12.008], [-7.559, 8.238, 11.95], [-5.017, 8.231, 11.902], [-0.09, 8.155, 12.192], [-10.319, 6.094, 12.716], [-2.157, 2.023, 12.806], [-2.19, 6.098, 12.933], [-10.435, 1.982, 12.933], [-8.636, 4.064, 14.319], [-6.309, 1.956, 14.589], [-6.223, 6.12, 14.55], [-8.598, 8.199, 14.274], [-12.352, 4.158, 13.788], [-3.89, 4.033, 14.352], [-3.964, -0.105, 14.227], [0.003, -0.01, 16.275], [-9.992, 6.217, 16.375], [-5.168, 8.199, 16.52], [-7.128, 4.033, 16.371], [-12.488, 2.032, 14.967], [-2.711, 1.691, 16.366], [0.003, 6.432, 14.734], [-7.933, 0.075, 17.093], [-4.296, 4.263, 16.864], [-3.035, 6.51, 17.004], [-9.649, 1.849, 16.9], [-5.747, 2.177, 18.362], [-6.8, 5.803, 18.262], [-0.395, 4.16, 17.108], [-0.246, 0.179, 19.16], [-10.544, 10.515, 19.92], [-9.711, 6.798, 18.827], [-2.551, 2.818, 18.647], [-5.275, 7.65, 19.338], [-5.979, 3.243, 20.834], [-8.09, 8.664, 20.367], [-3.811, 5.182, 20.233], [-0.966, 6.032, 19.57], [-11.123, 4.487, 18.883], [-8.745, 4.434, 20.828], [-3.557, 9.112, 20.94], [-11.262, 6.697, 21.588], [-0.757, 3.498, 20.919], [-6.318, 2.486, 23.326], [-6.309, 6.385, 22.891]]}}, {"contact_face": "(100)", "contact_strains_percent": [3.3, 3.3], "area_angstrom2": 86.3, "formula": "As51Ga25In20La27Rh18", "electron_barrier_eV": -0.49, "hole_barrier_eV": 1.01, "interface_energy_J_per_m2": -1.47, "rough_electron_barriers_at_the_semiconductors_upper_and_lower_faces_from_the_field_in_its_middle_eV": [-0.6, -0.39], "k_mesh": [4, 4, 1], "largest_force_eV_per_angstrom": 0.129, "relaxation_settled": true, "thickest_mixed_layer_angstrom": 3.8, "contact_atoms": 45, "contact_atoms_over_3.6_angstrom_from_the_semiconductors": 12, "structure_from_the_learned_potential": {"lattice_angstrom": [[4.154, 8.308, 0.0], [-8.308, 4.154, 0.0], [-0.383, 1.76, 41.434]], "species": ["Rh", "La", "La", "Rh", "Rh", "La", "La", "As", "As", "Rh", "As", "Rh", "As", "La", "As", "La", "La", "La", "Ga", "Ga", "Ga", "Ga", "Ga", "As", "As", "As", "As", "As", "In", "In", "In", "In", "In", "As", "As", "As", "As", "As", "Ga", "Ga", "Ga", "Ga", "Ga", "As", "As", "As", "As", "As", "In", "In", "In", "In", "In", "As", "As", "As", "As", "As", "Ga", "Ga", "Ga", "Ga", "Ga", "As", "As", "As", "As", "As", "In", "In", "In", "In", "In", "As", "As", "As", "As", "As", "Ga", "Ga", "Ga", "Ga", "Ga", "As", "As", "As", "As", "As", "In", "In", "In", "In", "In", "As", "As", "As", "As", "As", "Ga", "Ga", "Ga", "Ga", "Ga", "La", "La", "La", "La", "La", "As", "As", "Rh", "As", "As", "Rh", "Rh", "Rh", "La", "As", "La", "As", "La", "La", "Rh", "Rh", "Rh", "La", "La", "Rh", "La", "La", "Rh", "Rh", "La", "La", "Rh", "La", "La", "Rh", "Rh", "La", "La"], "cartesian_positions_angstrom": [[0.222, 1.846, -18.647], [-2.382, 2.966, -17.564], [-5.936, 4.008, -17.021], [-3.411, 6.878, -17.338], [0.336, 9.11, -16.222], [-0.444, 6.024, -16.283], [-3.03, 9.103, -15.326], [0.034, 1.743, -16.108], [2.308, 5.242, -15.502], [3.071, 7.82, -15.422], [-3.302, 5.244, -15.419], [-0.938, 12.108, -14.382], [-0.346, 8.004, -13.983], [-6.075, 6.391, -13.967], [-3.358, 11.698, -13.786], [-2.326, 2.004, -13.976], [2.06, 6.405, -12.841], [-2.161, 5.986, -12.666], [-4.09, 8.31, -12.177], [-0.04, 3.6, -12.112], [-4.421, 3.484, -11.99], [0.135, 0.809, -11.856], [-0.203, 9.177, -11.758], [-6.207, 8.264, -10.682], [2.083, 8.452, -10.633], [-2.123, 3.957, -10.562], [-2.173, 8.314, -10.495], [-6.255, 4.199, -10.455], [2.077, 6.249, -9.006], [-2.042, 6.147, -8.923], [-6.136, 6.269, -8.869], [-2.174, 10.42, -8.847], [-2.068, 2.039, -8.773], [-4.205, 2.071, -7.297], [-4.086, 6.236, -7.289], [-4.235, 10.385, -7.299], [0.062, 2.087, -7.296], [0.035, 6.225, -7.348], [-4.154, 4.154, -5.92], [-4.154, 8.308, -5.92], [0.0, 0.0, -5.92], [0.0, 4.154, -5.92], [0.0, 8.308, -5.92], [-6.231, 4.154, -4.557], [2.077, 4.154, -4.557], [2.077, 8.308, -4.557], [-2.077, 4.154, -4.557], [-2.077, 8.308, -4.557], [-2.077, 10.385, -2.96], [-6.231, 6.231, -2.96], [2.077, 6.231, -2.96], [-2.077, 2.077, -2.96], [-2.077, 6.231, -2.96], [-4.154, 2.077, -1.363], [-4.154, 6.231, -1.363], [-4.154, 10.385, -1.363], [0.0, 2.077, -1.363], [0.0, 6.231, -1.363], [-4.154, 4.154, 0.0], [-4.154, 8.308, 0.0], [0.0, 0.0, 0.0], [0.0, 4.154, 0.0], [0.0, 8.308, 0.0], [-6.231, 4.154, 1.363], [2.077, 4.154, 1.363], [2.077, 8.308, 1.363], [-2.077, 4.154, 1.363], [-2.077, 8.308, 1.363], [-2.077, 10.385, 2.96], [-6.231, 6.231, 2.96], [2.077, 6.231, 2.96], [-2.077, 2.077, 2.96], [-2.077, 6.231, 2.96], [-4.154, 2.077, 4.557], [-4.154, 6.231, 4.557], [-4.154, 10.385, 4.557], [0.0, 2.077, 4.557], [0.0, 6.231, 4.557], [-4.154, 4.154, 5.92], [-4.154, 8.308, 5.92], [0.0, 0.0, 5.92], [0.0, 4.154, 5.92], [0.0, 8.308, 5.92], [-6.226, 4.138, 7.308], [2.087, 4.102, 7.299], [2.074, 8.266, 7.29], [-2.081, 4.228, 7.293], [-2.086, 8.314, 7.344], [-2.068, 6.264, 8.981], [-6.14, 6.195, 8.906], [-2.057, 2.099, 8.761], [-2.085, 10.404, 8.924], [2.03, 6.167, 8.86], [0.054, 6.227, 10.619], [0.082, 10.394, 10.498], [0.009, 2.098, 10.414], [-4.148, 6.092, 10.71], [-4.226, 10.379, 10.575], [3.224, 8.485, 11.583], [-0.692, 4.054, 11.696], [-3.308, 8.272, 11.657], [-3.343, 3.96, 12.034], [0.538, 8.406, 12.025], [2.283, 6.176, 13.324], [-5.792, 6.001, 13.728], [-1.786, 10.533, 12.951], [-1.907, 6.293, 13.581], [-1.954, 2.082, 14.547], [4.36, 8.332, 13.748], [0.248, 4.162, 14.071], [-4.025, 3.932, 14.436], [-3.631, 8.773, 14.825], [1.514, 7.924, 16.411], [2.427, 3.877, 15.51], [-3.249, 6.489, 15.812], [-5.4, 4.669, 16.738], [4.451, 7.317, 16.549], [-2.973, 4.141, 16.824], [-1.27, 8.873, 16.807], [0.929, 2.142, 16.685], [0.089, 5.23, 16.969], [-1.59, 1.723, 18.46], [2.012, 6.646, 18.584], [-2.226, 6.106, 18.381], [1.121, 0.887, 18.843], [-4.898, 7.684, 18.196], [-4.843, 3.583, 19.289], [-2.228, 8.789, 19.24], [4.018, 6.869, 20.461], [0.218, 8.023, 20.301], [1.568, 10.724, 21.052], [1.749, 4.787, 20.564], [1.168, 2.062, 21.053], [-1.366, 4.918, 20.507], [-4.496, 4.941, 21.821], [-1.15, 10.583, 22.839], [-3.513, 7.669, 21.707], [4.583, 7.239, 23.038], [-0.657, 6.753, 22.621], [2.469, 9.331, 23.411], [1.912, 5.471, 23.316]]}, "structure_relaxed_in_r2scan": {"lattice_angstrom": [[4.154, 8.308, 0.0], [-8.308, 4.154, 0.0], [-0.501, 1.76, 41.635]], "species": ["Rh", "La", "La", "Rh", "Rh", "La", "La", "As", "As", "Rh", "As", "Rh", "As", "La", "As", "La", "La", "La", "Ga", "Ga", "Ga", "Ga", "Ga", "As", "As", "As", "As", "As", "In", "In", "In", "In", "In", "As", "As", "As", "As", "As", "Ga", "Ga", "Ga", "Ga", "Ga", "As", "As", "As", "As", "As", "In", "In", "In", "In", "In", "As", "As", "As", "As", "As", "Ga", "Ga", "Ga", "Ga", "Ga", "As", "As", "As", "As", "As", "In", "In", "In", "In", "In", "As", "As", "As", "As", "As", "Ga", "Ga", "Ga", "Ga", "Ga", "As", "As", "As", "As", "As", "In", "In", "In", "In", "In", "As", "As", "As", "As", "As", "Ga", "Ga", "Ga", "Ga", "Ga", "La", "La", "La", "La", "La", "As", "As", "Rh", "As", "As", "Rh", "Rh", "Rh", "La", "As", "La", "As", "La", "La", "Rh", "Rh", "Rh", "La", "La", "Rh", "La", "La", "Rh", "Rh", "La", "La", "Rh", "La", "La", "Rh", "Rh", "La", "La"], "cartesian_positions_angstrom": [[0.41, 1.78, -18.677], [-2.254, 2.952, -17.673], [-5.904, 4.045, -16.833], [-3.302, 6.926, -17.427], [0.619, 8.924, -16.206], [-0.38, 6.112, -16.345], [-2.964, 9.072, -15.41], [0.083, 1.764, -16.13], [2.377, 5.33, -15.624], [3.262, 7.814, -15.413], [-3.203, 5.231, -15.577], [-0.792, 12.705, -14.022], [-0.394, 8.004, -13.908], [-6.136, 6.699, -13.933], [-3.12, 11.755, -13.808], [-2.662, 2.227, -14.256], [2.224, 6.638, -12.992], [-2.271, 5.94, -12.728], [-3.988, 8.512, -12.267], [-0.149, 3.532, -12.048], [-4.392, 3.52, -11.785], [0.197, 0.793, -11.826], [-0.149, 9.22, -11.693], [-6.188, 8.246, -10.798], [2.113, 8.44, -10.587], [-2.128, 4.037, -10.441], [-2.168, 8.356, -10.5], [-6.278, 4.158, -10.326], [2.047, 6.19, -9.081], [-2.044, 6.218, -8.896], [-6.133, 6.32, -8.904], [-2.22, 10.38, -8.783], [-2.06, 2.043, -8.765], [-4.205, 2.063, -7.274], [-4.107, 6.247, -7.266], [-4.3, 10.367, -7.266], [0.071, 2.09, -7.277], [0.045, 6.23, -7.325], [-4.154, 4.154, -5.92], [-4.154, 8.308, -5.92], [0.0, 0.0, -5.92], [0.0, 4.154, -5.92], [0.0, 8.308, -5.92], [-6.231, 4.154, -4.557], [2.077, 4.154, -4.557], [2.077, 8.308, -4.557], [-2.077, 4.154, -4.557], [-2.077, 8.308, -4.557], [-2.077, 10.385, -2.96], [-6.231, 6.231, -2.96], [2.077, 6.231, -2.96], [-2.077, 2.077, -2.96], [-2.077, 6.231, -2.96], [-4.154, 2.077, -1.363], [-4.154, 6.231, -1.363], [-4.154, 10.385, -1.363], [0.0, 2.077, -1.363], [0.0, 6.231, -1.363], [-4.154, 4.154, 0.0], [-4.154, 8.308, 0.0], [0.0, 0.0, 0.0], [0.0, 4.154, 0.0], [0.0, 8.308, 0.0], [-6.231, 4.154, 1.363], [2.077, 4.154, 1.363], [2.077, 8.308, 1.363], [-2.077, 4.154, 1.363], [-2.077, 8.308, 1.363], [-2.077, 10.385, 2.96], [-6.231, 6.231, 2.96], [2.077, 6.231, 2.96], [-2.077, 2.077, 2.96], [-2.077, 6.231, 2.96], [-4.154, 2.077, 4.557], [-4.154, 6.231, 4.557], [-4.154, 10.385, 4.557], [0.0, 2.077, 4.557], [0.0, 6.231, 4.557], [-4.154, 4.154, 5.92], [-4.154, 8.308, 5.92], [0.0, 0.0, 5.92], [0.0, 4.154, 5.92], [0.0, 8.308, 5.92], [-6.225, 4.158, 7.29], [2.087, 4.093, 7.273], [2.071, 8.25, 7.274], [-2.088, 4.25, 7.272], [-2.091, 8.34, 7.312], [-2.102, 6.299, 8.966], [-6.159, 6.202, 8.927], [-2.085, 2.104, 8.722], [-2.098, 10.426, 8.926], [2.039, 6.137, 8.873], [0.023, 6.269, 10.566], [0.073, 10.414, 10.459], [-0.049, 2.121, 10.353], [-4.161, 6.143, 10.704], [-4.232, 10.428, 10.562], [3.207, 8.513, 11.56], [-0.725, 4.087, 11.633], [-3.237, 8.31, 11.595], [-3.358, 4.003, 11.979], [0.481, 8.423, 11.96], [2.273, 6.282, 13.46], [-5.738, 6.119, 13.92], [-1.824, 10.603, 12.988], [-1.85, 6.277, 13.54], [-1.939, 2.133, 14.524], [4.401, 8.427, 13.726], [0.307, 4.147, 13.937], [-4.022, 3.948, 14.374], [-3.704, 8.754, 14.738], [1.534, 7.898, 16.258], [2.493, 4.02, 15.916], [-3.088, 6.475, 15.77], [-5.388, 4.672, 16.737], [4.525, 7.308, 16.6], [-2.934, 4.148, 16.794], [-1.328, 8.678, 16.766], [0.981, 2.139, 16.756], [0.113, 5.194, 16.949], [-1.633, 1.584, 18.426], [2.04, 6.662, 18.5], [-2.118, 6.071, 18.423], [1.164, 0.89, 18.93], [-4.837, 7.598, 18.379], [-4.826, 3.445, 19.191], [-2.219, 8.88, 19.203], [4.051, 6.833, 20.508], [0.258, 7.91, 20.354], [1.541, 10.593, 20.988], [1.778, 4.874, 20.506], [1.334, 1.872, 21.245], [-1.249, 4.745, 20.52], [-4.128, 4.792, 21.716], [-1.156, 10.664, 22.843], [-3.334, 7.661, 21.824], [4.57, 7.168, 23.146], [-0.634, 6.784, 22.712], [2.478, 9.267, 23.543], [1.888, 5.386, 23.422]]}}, {"contact_face": "(211)", "contact_strains_percent": [6.7, -2.0], "area_angstrom2": 103.5, "formula": "As60Ga30In25La29Rh18", "electron_barrier_eV": -0.61, "hole_barrier_eV": 1.13, "interface_energy_J_per_m2": -1.37, "rough_electron_barriers_at_the_semiconductors_upper_and_lower_faces_from_the_field_in_its_middle_eV": [-0.46, -0.75], "k_mesh": [4, 2, 1], "largest_force_eV_per_angstrom": 0.057, "relaxation_settled": true, "thickest_mixed_layer_angstrom": 8.4, "contact_atoms": 47, "contact_atoms_over_3.6_angstrom_from_the_semiconductors": 6, "structure_from_the_learned_potential": {"lattice_angstrom": [[8.308, 0.0, 0.0], [0.0, 12.462, 0.0], [-2.308, -5.149, 39.256]], "species": ["La", "La", "Rh", "Rh", "Rh", "As", "Rh", "As", "As", "As", "As", "As", "La", "La", "La", "Rh", "La", "La", "La", "Ga", "Ga", "Ga", "Ga", "Ga", "Ga", "As", "As", "As", "As", "As", "As", "In", "In", "In", "In", "In", "In", "As", "As", "As", "As", "As", "As", "Ga", "Ga", "Ga", "Ga", "Ga", "Ga", "As", "As", "As", "As", "As", "As", "In", "In", "In", "In", "In", "In", "As", "As", "As", "As", "As", "As", "Ga", "Ga", "Ga", "Ga", "Ga", "Ga", "As", "As", "As", "As", "As", "As", "In", "In", "In", "In", "In", "In", "As", "As", "As", "As", "As", "As", "Ga", "Ga", "Ga", "Ga", "Ga", "Ga", "As", "As", "As", "As", "As", "As", "In", "In", "In", "In", "In", "In", "As", "As", "As", "As", "As", "As", "Ga", "La", "Ga", "Ga", "Ga", "Ga", "Ga", "Rh", "La", "La", "La", "As", "La", "As", "As", "La", "As", "La", "As", "In", "Rh", "La", "Rh", "Rh", "Rh", "Rh", "La", "Rh", "La", "La", "La", "La", "La", "La", "As", "Rh", "Rh", "Rh", "Rh", "La", "La", "Rh", "Rh", "La", "La", "La", "La"], "cartesian_positions_angstrom": [[5.982, 10.523, -16.708], [1.783, 10.79, -16.203], [4.444, 6.376, -16.24], [0.242, 2.102, -15.926], [6.233, 0.28, -15.594], [3.975, 8.762, -15.369], [4.25, 2.21, -15.346], [8.273, 8.545, -15.6], [8.271, 4.418, -14.518], [4.142, 4.503, -14.459], [4.049, 12.363, -14.328], [0.043, 0.084, -14.395], [6.213, 6.793, -14.237], [2.046, 6.902, -13.969], [2.006, 2.337, -13.458], [0.06, 9.945, -13.515], [6.326, 2.329, -13.287], [5.856, 10.348, -12.837], [2.506, 10.332, -12.58], [8.284, 5.263, -12.007], [4.171, 5.152, -11.91], [4.207, 7.763, -11.816], [4.098, 0.891, -11.778], [-0.015, 12.053, -11.916], [8.272, 8.06, -11.846], [2.032, 4.242, -10.82], [6.271, 4.271, -10.751], [6.22, 0.029, -10.592], [2.008, 0.068, -10.529], [6.242, 8.25, -10.403], [2.081, 8.183, -10.426], [6.264, 2.196, -8.97], [2.044, 2.245, -8.943], [6.226, 10.4, -8.864], [2.076, 6.085, -8.852], [6.246, 6.147, -8.832], [2.093, 10.364, -8.878], [0.01, 10.4, -7.318], [8.301, 2.103, -7.33], [8.32, 6.204, -7.277], [4.155, 10.401, -7.299], [4.161, 2.097, -7.387], [4.155, 6.201, -7.292], [0.0, 0.0, -5.92], [8.308, 4.154, -5.92], [8.308, 8.308, -5.92], [4.154, 12.462, -5.92], [4.154, 4.154, -5.92], [4.154, 8.308, -5.92], [6.231, 0.0, -4.557], [6.231, 4.154, -4.557], [6.231, 8.308, -4.557], [2.077, 12.462, -4.557], [2.077, 4.154, -4.557], [2.077, 8.308, -4.557], [6.231, 10.385, -2.96], [6.231, 2.077, -2.96], [6.231, 6.231, -2.96], [2.077, 10.385, -2.96], [2.077, 2.077, -2.96], [2.077, 6.231, -2.96], [0.0, 10.385, -1.363], [8.308, 2.077, -1.363], [8.308, 6.231, -1.363], [4.154, 10.385, -1.363], [4.154, 2.077, -1.363], [4.154, 6.231, -1.363], [0.0, 0.0, 0.0], [8.308, 4.154, 0.0], [8.308, 8.308, 0.0], [4.154, 12.462, 0.0], [4.154, 4.154, 0.0], [4.154, 8.308, 0.0], [6.231, 0.0, 1.363], [6.231, 4.154, 1.363], [6.231, 8.308, 1.363], [2.077, 12.462, 1.363], [2.077, 4.154, 1.363], [2.077, 8.308, 1.363], [6.231, 10.385, 2.96], [6.231, 2.077, 2.96], [6.231, 6.231, 2.96], [2.077, 10.385, 2.96], [2.077, 2.077, 2.96], [2.077, 6.231, 2.96], [0.0, 10.385, 4.557], [8.308, 2.077, 4.557], [8.308, 6.231, 4.557], [4.154, 10.385, 4.557], [4.154, 2.077, 4.557], [4.154, 6.231, 4.557], [0.0, 0.0, 5.92], [8.308, 4.154, 5.92], [8.308, 8.308, 5.92], [4.154, 12.462, 5.92], [4.154, 4.154, 5.92], [4.154, 8.308, 5.92], [6.211, -0.085, 7.203], [6.238, 4.054, 7.374], [6.246, 8.358, 7.264], [2.058, 12.512, 7.399], [2.074, 4.162, 7.348], [2.109, 8.409, 7.306], [6.3, 6.293, 8.757], [2.164, 6.328, 8.828], [6.291, 1.826, 8.905], [1.941, 2.135, 9.046], [6.496, 10.402, 8.881], [2.264, 10.432, 8.989], [0.092, 6.184, 10.417], [4.197, 6.331, 10.623], [4.498, 10.336, 10.597], [4.026, 2.199, 10.667], [0.197, 10.436, 10.728], [0.603, 2.267, 11.503], [7.076, 12.995, 11.113], [6.382, 4.105, 11.204], [3.239, 4.374, 11.954], [7.818, 8.077, 11.795], [4.751, 12.507, 12.017], [5.238, 8.114, 12.067], [0.75, 4.549, 12.82], [0.735, 12.312, 12.458], [2.522, 9.993, 12.761], [7.212, 1.753, 14.109], [2.851, 1.77, 13.775], [4.982, 4.014, 13.876], [6.87, 10.459, 13.545], [0.652, 8.098, 14.174], [4.733, 8.347, 14.643], [7.008, 5.898, 14.938], [0.929, 3.631, 15.57], [2.822, 5.978, 14.886], [1.102, 11.866, 14.871], [4.909, 0.054, 15.907], [5.199, 2.858, 16.085], [2.405, 9.532, 16.471], [8.804, 7.114, 16.559], [7.481, 11.74, 16.382], [4.517, 7.692, 17.627], [2.333, 0.021, 16.93], [7.432, 1.921, 17.556], [0.317, 4.527, 17.868], [3.105, 2.584, 17.592], [6.782, 9.109, 17.083], [2.243, 6.302, 18.774], [6.096, 5.295, 18.519], [0.873, 11.511, 19.065], [4.921, 11.644, 19.022], [3.124, 9.181, 19.417], [0.396, 8.59, 19.045], [7.12, 0.774, 20.142], [8.168, 5.988, 20.569], [3.651, 4.223, 19.98], [0.93, 2.938, 20.814], [5.642, 8.021, 20.793], [2.808, 0.779, 20.193], [6.974, 10.293, 20.635], [0.986, 8.546, 21.675], [5.019, 2.198, 21.144], [8.097, -0.498, 22.526], [3.911, 11.017, 22.41]]}, "structure_relaxed_in_r2scan": {"lattice_angstrom": [[8.308, 0.0, 0.0], [0.0, 12.462, 0.0], [-2.353, -5.209, 39.41]], "species": ["La", "La", "Rh", "Rh", "Rh", "As", "Rh", "As", "As", "As", "As", "As", "La", "La", "La", "Rh", "La", "La", "La", "Ga", "Ga", "Ga", "Ga", "Ga", "Ga", "As", "As", "As", "As", "As", "As", "In", "In", "In", "In", "In", "In", "As", "As", "As", "As", "As", "As", "Ga", "Ga", "Ga", "Ga", "Ga", "Ga", "As", "As", "As", "As", "As", "As", "In", "In", "In", "In", "In", "In", "As", "As", "As", "As", "As", "As", "Ga", "Ga", "Ga", "Ga", "Ga", "Ga", "As", "As", "As", "As", "As", "As", "In", "In", "In", "In", "In", "In", "As", "As", "As", "As", "As", "As", "Ga", "Ga", "Ga", "Ga", "Ga", "Ga", "As", "As", "As", "As", "As", "As", "In", "In", "In", "In", "In", "In", "As", "As", "As", "As", "As", "As", "Ga", "La", "Ga", "Ga", "Ga", "Ga", "Ga", "Rh", "La", "La", "La", "As", "La", "As", "As", "La", "As", "La", "As", "In", "Rh", "La", "Rh", "Rh", "Rh", "Rh", "La", "Rh", "La", "La", "La", "La", "La", "La", "As", "Rh", "Rh", "Rh", "Rh", "La", "La", "Rh", "Rh", "La", "La", "La", "La"], "cartesian_positions_angstrom": [[6.076, 10.578, -16.774], [1.927, 10.85, -16.129], [4.592, 6.444, -16.343], [0.235, 2.194, -15.845], [6.216, 0.215, -15.542], [4.079, 8.808, -15.377], [4.32, 2.244, -15.369], [8.366, 8.588, -15.634], [8.308, 4.453, -14.486], [4.154, 4.55, -14.458], [4.034, 12.45, -14.232], [0.07, 0.14, -14.397], [6.285, 6.81, -14.318], [2.117, 6.929, -13.998], [2.035, 2.354, -13.489], [0.029, 9.937, -13.499], [6.324, 2.358, -13.319], [5.8, 10.312, -12.95], [2.482, 10.331, -12.63], [8.293, 5.283, -11.988], [4.15, 5.124, -11.919], [4.201, 7.727, -11.777], [4.098, 0.904, -11.7], [-0.044, 12.062, -11.954], [8.261, 8.058, -11.824], [2.022, 4.239, -10.771], [6.259, 4.282, -10.73], [6.204, 0.014, -10.575], [2.01, 0.025, -10.518], [6.221, 8.264, -10.378], [2.081, 8.2, -10.4], [6.245, 2.189, -8.975], [2.022, 2.215, -8.954], [6.218, 10.413, -8.869], [2.064, 6.093, -8.862], [6.237, 6.153, -8.842], [2.078, 10.368, -8.868], [-0.003, 10.394, -7.289], [8.287, 2.091, -7.302], [8.311, 6.207, -7.262], [4.149, 10.398, -7.275], [4.142, 2.088, -7.35], [4.145, 6.205, -7.278], [0.0, 0.0, -5.92], [8.308, 4.154, -5.92], [8.308, 8.308, -5.92], [4.154, 12.462, -5.92], [4.154, 4.154, -5.92], [4.154, 8.308, -5.92], [6.231, 0.0, -4.557], [6.231, 4.154, -4.557], [6.231, 8.308, -4.557], [2.077, 12.462, -4.557], [2.077, 4.154, -4.557], [2.077, 8.308, -4.557], [6.231, 10.385, -2.96], [6.231, 2.077, -2.96], [6.231, 6.231, -2.96], [2.077, 10.385, -2.96], [2.077, 2.077, -2.96], [2.077, 6.231, -2.96], [0.0, 10.385, -1.363], [8.308, 2.077, -1.363], [8.308, 6.231, -1.363], [4.154, 10.385, -1.363], [4.154, 2.077, -1.363], [4.154, 6.231, -1.363], [0.0, 0.0, 0.0], [8.308, 4.154, 0.0], [8.308, 8.308, 0.0], [4.154, 12.462, 0.0], [4.154, 4.154, 0.0], [4.154, 8.308, 0.0], [6.231, 0.0, 1.363], [6.231, 4.154, 1.363], [6.231, 8.308, 1.363], [2.077, 12.462, 1.363], [2.077, 4.154, 1.363], [2.077, 8.308, 1.363], [6.231, 10.385, 2.96], [6.231, 2.077, 2.96], [6.231, 6.231, 2.96], [2.077, 10.385, 2.96], [2.077, 2.077, 2.96], [2.077, 6.231, 2.96], [0.0, 10.385, 4.557], [8.308, 2.077, 4.557], [8.308, 6.231, 4.557], [4.154, 10.385, 4.557], [4.154, 2.077, 4.557], [4.154, 6.231, 4.557], [0.0, 0.0, 5.92], [8.308, 4.154, 5.92], [8.308, 8.308, 5.92], [4.154, 12.462, 5.92], [4.154, 4.154, 5.92], [4.154, 8.308, 5.92], [6.224, -0.084, 7.191], [6.23, 4.067, 7.304], [6.247, 8.365, 7.247], [2.061, 12.539, 7.374], [2.073, 4.131, 7.326], [2.104, 8.379, 7.267], [6.287, 6.28, 8.74], [2.164, 6.3, 8.821], [6.29, 1.87, 8.864], [1.858, 2.131, 9.12], [6.522, 10.403, 8.888], [2.272, 10.416, 8.935], [0.079, 6.152, 10.374], [4.206, 6.306, 10.572], [4.481, 10.318, 10.507], [4.026, 2.208, 10.642], [0.226, 10.395, 10.657], [0.599, 2.24, 11.623], [6.991, 13.049, 11.122], [6.416, 4.079, 11.251], [3.228, 4.401, 11.979], [7.862, 8.076, 11.74], [4.611, 12.512, 11.972], [5.27, 8.173, 11.904], [0.773, 4.563, 12.893], [0.672, 12.236, 12.301], [2.536, 9.998, 12.767], [7.221, 1.821, 14.234], [2.865, 1.8, 13.861], [4.98, 4.098, 13.869], [6.926, 10.544, 13.548], [0.624, 8.133, 14.15], [4.728, 8.434, 14.373], [7.036, 5.931, 14.979], [0.935, 3.689, 15.574], [2.869, 6.065, 15.038], [1.184, 11.922, 14.807], [4.956, 0.102, 16.033], [5.199, 2.885, 16.057], [2.391, 9.51, 16.543], [8.85, 7.218, 16.641], [7.534, 11.755, 16.293], [4.439, 7.779, 17.764], [2.341, -0.022, 16.988], [7.599, 1.801, 17.647], [0.359, 4.458, 17.947], [3.124, 2.618, 17.641], [6.653, 9.129, 16.946], [2.169, 6.401, 18.89], [6.141, 5.17, 18.474], [0.821, 11.34, 19.127], [4.869, 11.63, 19.151], [3.17, 9.225, 19.639], [-0.157, 8.49, 19.091], [7.148, 0.772, 20.251], [8.179, 5.949, 20.705], [3.736, 4.303, 20.033], [0.945, 3.008, 20.923], [5.7, 7.957, 20.74], [2.74, 0.721, 20.226], [6.896, 10.34, 20.936], [0.916, 8.546, 21.715], [4.965, 2.18, 21.235], [8.111, -0.44, 22.648], [3.91, 10.901, 22.507]]}}], "notes_on_the_results": {"notes": ["in cells 1, 2, 3 and 4 the two interfaces together are rich in the semiconductor's anions, as the search could choose among a face's endings and add atoms; a real contact with fewer to draw on could have another barrier", "the chemical potentials given are in the middle of the range that the two crystals allow; the search could add or remove atoms at those, as if from a reservoir, and the interface energy includes what that gained; had the two crystals been their only source, with pure elements left over, the same cells would give about −1.0 J/m², or less if those elements reacted in turn", "at electron barriers under 0.17 eV the Fermi level is inside r²SCAN's own conduction band, whose electrons may hold the barrier up", "in all of its cells the two crystals have mixed, so the interface isn't abrupt: the barrier there is that of the mixed layer found, and not of the contact's own crystal and face, and the interface energy includes the heat of that reaction, as far as this thin cell and short search let it go", "in cells 2, 3 and 4 the thin contact has sheared, changed its structure or lost its order, as most atoms in its middle have left its crystal's sites, and the interface energy includes what that gained", "the calculated gap is 0.2 to 0.4 eV narrower than the measured one"]}, "run_times": ["structure search with the learned potential PET-MAD, 4 runs (138 to 162 atoms): 576 to 1,080 s each on 16 vCPUs (AMD EPYC, Intel Xeon).", "r²SCAN relaxation in our DFT code, 2 runs (138 to 141 atoms): 354 to 622 s each on 16 vCPUs (AMD EPYC).", "r²SCAN single point in our DFT code (138 atoms): 588 s on 60 vCPUs (AMD EPYC).", "r²SCAN relaxation in our DFT code, 2 runs (162 atoms): 576 to 2,295 s each on 60 vCPUs (AMD EPYC).", "r²SCAN single point in our DFT code, 3 runs (141 to 162 atoms): 129 to 320 s each on 60 vCPUs (AMD EPYC)."]}